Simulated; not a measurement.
{"material": "amorphous Fe₄₅Al₂₀Co₂₀B₁₅", "nominal_atomic_percent": {"Al": 20.0, "B": 15.0, "Co": 20.0, "Fe": 45.0}, "how_its_cells_were_made": "The learned potential PET-OMat-S 1.0 cooled 4 melts of about 100 atoms (starting temperature 2600 to 2900 K) at 73 to 80 K/ps, with its pressure corrected to DFT's, to 45% of their starting temperature, and then to 300 K in a few ps. VASP, in r²SCAN at one k-point, with collinear spin from a ferromagnetic start, then relaxed each glass's atoms and volume at 0 K. So fast a quench leaves more disorder than a real glass has, and the composition may really crystallise or unmix.", "cell": "Number 1 of 4. One cell's values scatter about the glass's.", "atoms_in_the_cell": {"Al": 19, "B": 15, "Co": 20, "Fe": 44}, "structure": {"method": "A learned potential's quench, relaxed in r²SCAN by VASP.", "cubic_cell_side_angstrom": 10.29, "positions_angstrom": {"Al": [[5.61, 1.59, 0.14], [4.97, 2.73, 7.88], [7.99, 4.79, 1.61], [8.25, 2.5, 8.21], [9.11, 8.08, 4.76], [0.2, 2.64, 9.66], [3.78, 5.5, 1.38], [1.37, 0.36, 5.09], [8.08, 9.12, 2.58], [7.13, 10.15, 8.15], [5.65, 6.26, 5.47], [1.42, 3.68, 5.54], [1.39, 8.13, 5.83], [8.37, 7.28, 0.67], [6.62, 7.81, 9.13], [1.5, 0.22, 8.03], [2.84, 1.7, 9.92], [2.85, 2.22, 3.76], [2.9, 6.12, 4.72]], "B": [[7.21, 1.11, 1.88], [9.47, 9.34, 0.66], [1.04, 4.74, 8.9], [3.81, 8.7, 8.21], [3.58, 5.44, 8.17], [7.48, 9.63, 5.84], [10.15, 5.25, 5.81], [0.31, 6.46, 8.65], [4.65, 8.74, 3.22], [4.33, 8.19, 4.97], [1.16, 5.48, 1.32], [2.02, 8.96, 1.63], [7.81, 4.56, 7.63], [6.98, 2.43, 4.93], [5.93, 5.63, 2.3]], "Co": [[6.74, 3.92, 9.33], [0.24, 2.26, 3.82], [4.71, 6.79, 3.35], [1.68, 8.04, 8.23], [0.58, 6.43, 4.45], [9.89, 7.03, 6.86], [1.91, 3.95, 0.31], [3.64, 2.91, 1.56], [8.04, 2.44, 0.45], [9.34, 4.66, 3.86], [0.13, 1.9, 7.0], [1.81, 4.39, 2.95], [4.31, 7.1, 9.38], [8.03, 1.2, 6.32], [6.22, 5.84, 0.2], [3.25, 9.51, 6.34], [0.93, 0.0, 0.42], [5.7, 10.02, 2.11], [5.17, 9.49, 9.98], [6.56, 3.68, 6.44]], "Fe": [[7.65, 7.79, 6.84], [4.23, 0.45, 8.23], [9.9, 4.41, 7.57], [2.31, 3.39, 8.02], [9.38, 0.49, 9.21], [2.65, 8.75, 3.7], [9.31, 0.34, 4.45], [7.49, 9.93, 0.31], [8.1, 5.67, 5.84], [1.69, 5.74, 7.04], [5.45, 8.67, 6.79], [5.36, 1.98, 2.89], [9.37, 0.94, 1.75], [3.88, 4.46, 6.35], [6.38, 8.59, 4.4], [8.35, 6.16, 8.63], [3.67, 7.08, 6.95], [8.91, 3.24, 5.6], [9.92, 5.32, 10.25], [9.55, 9.64, 6.78], [3.07, 1.69, 6.41], [2.22, 6.2, 9.72], [5.81, 5.6, 7.89], [6.14, 7.76, 1.58], [2.79, 9.31, 9.91], [4.26, 4.37, 3.57], [3.82, 8.05, 1.35], [7.5, 6.62, 3.42], [1.39, 1.87, 1.76], [5.71, 0.8, 6.27], [8.11, 2.59, 3.11], [3.42, 0.32, 1.86], [4.23, 4.21, 9.67], [6.66, 4.35, 3.96], [4.87, 2.67, 5.12], [0.68, 7.7, 0.52], [10.11, 3.64, 1.77], [6.98, 0.59, 4.06], [0.35, 9.2, 2.84], [9.37, 8.42, 8.96], [1.99, 6.92, 2.46], [5.84, 3.76, 1.42], [9.88, 6.36, 2.37], [4.29, 0.18, 4.4]]}}, "density": {"method": "The volume that VASP's r²SCAN gave after the learned potential's quench.", "known_error": "Against 31 measured amorphous metals it was 3% high on average, and its root-mean-square error in a change was 9%.", "g_per_cm3": 6.57}}